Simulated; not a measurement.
{"fragment": "cyclo[C(CHC)CCHCHCH]", "formula": "C7H4", "face": "RuAl(100)", "about": "Part of a network of reactions for the thermal atomic layer deposition of RuAl on itself. The slab was cut from the crystal at rev-vdW-DF2's lattice (a = 2.993 Å), and is 8.8 Å thick, with its lowest 57% of atoms held and Al outermost. In rev-vdW-DF2 it had the lowest surface energy of 8 endings of 5 low-index faces that aren't polar, each in its smallest cell, at chemical potentials midway between those of the film's equilibria with its two neighbouring solids. In rev-vdW-DF2's tests of this slab with Cl, CO and an adatom, a finer k-mesh than the energies' moved an energy of adsorption by up to 0.02 eV (0.9%), a wider cell (where the site was the same) by 0.02 eV (0.9%), and more held layers by 0.02 eV (1.2%), where the percentages are of those energies' mean size.", "method": "Plane-wave PAW DFT. rev-vdW-DF2 made the structures and vibrations, from starts that learned potentials proposed, and r²SCAN+rVV10, optB88-vdW and RPBE are single points on those structures. optB88-vdW is close kin to rev-vdW-DF2, so their agreement shows little, and RPBE has no dispersion, so it binds large fragments too weakly. A star marks what is adsorbed. Each fragment is alone in its cell on a clean face, where a film that grows is crowded and rough. Energies are electronic, with no zero-point energy unless they say so. The slab is Al48Ru36, with its lowest 48 atoms held, in a cell of 1.07 nm² by 25 Å, with a dipole correction. Its k-mesh is 2×2 shifted for structures and 3×3 for energies, which are extrapolated from a Gaussian smearing of 0.2 eV. Each energy had a search for lower electronic states. rev-vdW-DF2's also tested for a magnet, and the other methods have spin only where it found one. Free molecules and solids were relaxed in rev-vdW-DF2 too, in cells and meshes of their own, and each method has one cutoff for them and the slab. Atoms count as bonded within 1.22 times the sum of their covalent radii plus 0.1 Å, and hollows of different stacking aren't told apart. Wavenumbers are with the slab held still, so by the reduced mass the stretch of a bond to one of its atoms is too low, by up to about half where that atom is much the lighter.", "search": "The learned potential PET-MAD relaxed 112 starts, which were made by docking it at random sites. It then tried 96 changes to the lowest. Another learned potential relaxed 144 more starts. DFT relaxed 5 of the proposed structures.", "known_errors": ["Against 9 binding energies of H, O and small molecules on Ru, Rh and Ir, derived from measurements, the mean absolute error was 0.33 eV (29% of the mean size) in rev-vdW-DF2, 0.49 (43%) in r²SCAN+rVV10, 0.33 (29%) in optB88-vdW and 0.29 (25%) in RPBE. In rev-vdW-DF2, all of them were too strong. RPBE's error is mostly that of NH₃ and two alkanes, which it binds too weakly or not at all. In rev-vdW-DF2, 7 differences between them of over 0.2 eV (0.61 on average) were 25% off, and 100% had the right sign. So rev-vdW-DF2 missed our pass mark (0.2 eV and 25%, with differences under 50% off and 85% right in sign). Trends between faces are barely tested. No measured case had a halogen, a precursor or a large ligand, or was on Mo or a compound.", "A random 75 early fragments were searched again, about three times as hard and from another seed. In rev-vdW-DF2 that found a state over 0.1 eV lower (3% of a mean formation energy) in 6 of them, by at most 0.8 eV. The larger ones among them had had about 50 to 65 starts on PET-MAD, where later ones have 112."], "first_starts_that_became_something_else_on_PET-MAD": {"[C]1[CH][C]2[CH][CH][CH][C]12*": 3, "cyclo[C(CHC)CCHCCH]* + H*": 2, "[C]1[CH][CH][CH]2[C][CH][C]12*": 1, "cyclo[C(CHC)CCCHCH]* + H*": 1, "others": 6}, "formation_energy_eV": {"reaction": "7 CH4(g) → cyclo[C(CHC)CCHCHCH]* + 12 H2(g)", "rev-vdW-DF2": 8.8, "r²SCAN+rVV10": 10.12, "optB88-vdW": 8.68, "RPBE": 10.68, "range": "2.00 eV, 21% of their mean size (1.44 eV without RPBE)", "signs": "agree"}, "in_rev-vdW-DF2": {"bonded": "C to 2 Al and 1 Ru; C to 1 Al (×3)", "bonds_to_the_slab_Å": {"C1–Al(s)": [1.94, 2.11], "C1–Ru(s)": [2.23], "C2–Al(s)": [2.23], "C5–Al(s)": [1.97], "C6–Al(s)": [2.16]}, "own_bonds_Å": {"C1–C2": 1.4, "C2–C4": 1.47, "C4–C5": 1.42, "C5–C6": 1.46, "C6–C8": 1.44, "C4–C10": 1.44, "C8–C10": 1.39}, "bader_charge_e": -2.82, "bader_charges_e": {"C1": -1.19, "C2": -0.25, "C4": -0.12, "C5": -0.68, "C6": -0.46, "C8": -0.08, "C10": -0.12}, "work_function_eV": {"clean": 3.36, "with_it": 3.86}, "d_band_centre_of_the_bonded_atoms_when_clean_eV": -1.24, "largest_move_of_a_slab_atom_Å": 0.2, "poses_and_their_eV_above_it_on_the_structures_mesh": [["C to 2 Al and 1 Ru; C to 1 Al (×3)", 0.0], ["C to 2 Al and 1 Ru; C to 1 Al (×4); C to 2 Al", 0.15], ["C to 2 Al and 1 Ru; C to 1 Al (×2); C to 2 Al", 0.29]], "structure_Å": "C1 0.00 0.00 1.01; C2 0.88 -0.31 2.05; H3 1.05 0.45 2.83; C4 1.61 -1.57 2.26; C5 1.11 -2.83 1.84; C6 2.14 -3.81 2.21; H7 1.90 -4.85 2.46; C8 3.22 -3.09 2.85; H9 4.10 -3.55 3.30; C10 2.91 -1.74 2.87; H11 3.52 -0.94 3.30; Ru(s) -0.29 -0.63 -1.11; Al(s) -0.78 1.56 0.16; Al(s) 1.86 -0.22 0.05; Al(s) 0.07 -2.79 0.17; Al(s) 2.55 -4.30 0.15"}, "run_times": ["a search for a fragment's poses with the learned potential PET-MAD (95 atoms): 503 s on 16 vCPUs (AMD EPYC).", "relaxations with a learned potential, and not DFT (95 atoms): 17 s on one shared H100.", "rev-vdW-DF2 relaxation of a slab, 6 runs (84 to 95 atoms): 28 to 188 s each on 16 vCPUs (AMD EPYC, Intel Xeon).", "rev-vdW-DF2 single point on a slab, with a search for lower electronic states, 3 runs (84 to 95 atoms): 19 to 312 s each on 16 vCPUs (AMD EPYC).", "r²SCAN+rVV10 single point on a slab, with a search for lower electronic states, 2 runs (84 to 95 atoms): 89 to 216 s each on 16 vCPUs (AMD EPYC).", "optB88-vdW single point on a slab, with a search for lower electronic states, 2 runs (84 to 95 atoms): 42 to 47 s each on 16 vCPUs (AMD EPYC).", "RPBE single point on a slab, with a search for lower electronic states, 2 runs (84 to 95 atoms): 21 to 48 s each on 16 vCPUs (AMD EPYC).", "rev-vdW-DF2 force constants of an adsorbate by finite differences in the DFT code, 2 runs (95 atoms): 504 to 703 s each on 16 vCPUs (AMD EPYC)."]}